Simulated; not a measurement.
{"step": "MoNBr3* → MoBr3* + N*", "face": "β-Mo₂N(001)", "about": "Part of a network of reactions for the thermal atomic layer deposition of Mo2N on itself. The slab was cut from the crystal at rev-vdW-DF2's lattice (a = 4.244, c = 7.987 Å), and is 10.3 Å thick, with its lowest 67% of atoms held and Mo and N outermost. In rev-vdW-DF2 it had the lowest surface energy of 12 endings with the film's own formula, of 8 low-index faces that aren't polar, each in its smallest cell. In rev-vdW-DF2's tests of this slab with Cl, CO and an adatom, a finer k-mesh than the energies' moved an energy of adsorption by up to 0.03 eV (1.3%), a wider cell (where the site was the same) by 0.01 eV (0.4%), and more held layers by 0.01 eV (0.6%), where the percentages are of those energies' mean size. In rev-vdW-DF2 3.5% of the bulk crystal's phonon modes are imaginary, down to 125i cm⁻¹, so it may distort, though this slab didn't. By that functional's static energies this ending would take up more N wherever the film is stable, so a lone fragment here binds to a face that would probably be partly covered. Vibrations are taken on a rigid slab, so by the reduced mass the stretch of a bond to one of its N, other than H's, can be a quarter or more too low. The film is taken to be this form of the crystal, though it may grow in another, or be amorphous.", "method": "Plane-wave PAW DFT in our DFT code. rev-vdW-DF2 made the structures and vibrations, from starts that learned potentials proposed, and r²SCAN+rVV10, optB88-vdW and RPBE are single points on those structures. optB88-vdW is close kin to rev-vdW-DF2, so their agreement shows little, and RPBE has no dispersion, so it binds large fragments too weakly. A star marks what is adsorbed. Each fragment is alone in its cell on a clean face, where a film that grows is crowded and rough. Energies are electronic, with no zero-point energy unless they say so. The slab is Mo72N36, with its lowest 72 atoms held, in a cell of 1.08 nm² by 25 Å, with a dipole correction. Its k-mesh is 2×2 shifted for structures and 3×3 shifted for energies, which are extrapolated from a Gaussian smearing of 0.2 eV. Each energy had a search for lower electronic states. rev-vdW-DF2's also tested for a magnet, and the other methods have spin only where it found one. Wavenumbers are with the slab held still, so by the reduced mass the stretch of a bond to one of its atoms is too low, by up to about half where that atom is much the lighter. Reactants and products are each at their lowest found, and apart, from runs that aren't among those timed here. Atoms count as bonded within 1.22 times the sum of their covalent radii plus 0.1 Å, and hollows of different stacking aren't told apart.", "search": "The learned potential PET-MAD began 18 scans and 40 guesses with the bonds half made, and refined the lowest, which it also tried at 24 other places. Another learned potential climbed from 32 copies of the lowest tops. A second search began from a low pose of MoNBr3* that DFT had relaxed, and DFT also tried pulling that apart. DFT tried 5 of the lowest paths, and a lower one may exist. Moves between sites and conformers are taken to be faster than the step. One calculator jumped between all these structures, which is the likely cause of any warning on its trajectory's energy.", "known_errors": ["Against 15 barriers of small molecules on Ru, Rh, Ir and NiAl, derived from measurements (three are those of functionals that match molecular beams, one of them RPBE), the mean absolute error was 0.41 eV (46% of the mean size) in rev-vdW-DF2, 0.50 (55%) in r²SCAN+rVV10, 0.35 (39%) in optB88-vdW and 0.16 (18%) in RPBE. On average rev-vdW-DF2 put the 7 from the gas 0.56 eV (77%) too low, the 5 splittings on the surface 0.29 eV (31%) too low and the 3 recombinations 0.28 eV (22%) too high. In rev-vdW-DF2, 29 differences between them of over 0.2 eV (0.87 on average) were 58% off, and 86% had the right sign. So rev-vdW-DF2 missed our pass mark (0.2 eV and 25%, with differences under 50% off and 85% right in sign). RPBE met it. Trends between faces are barely tested. No measured case had a halogen, a precursor or a large ligand, or was on Mo or a silicide.", "In all 26 whole reactions that were checked against tabulated enthalpies (of metal halides, carbonyls and RuO₄), all four methods put the way from the gaseous precursor to the film too far uphill, by a mean 1.6 to 1.9 eV a molecule (47% to 57% of the mean size). Their spread doesn't show this error, and how it's shared among the steps is unknown.", "A random 162 steps were searched again on PET-MAD alone, about three times as hard and from another seed. In rev-vdW-DF2 its top was over 0.1 eV lower (about 14% of a typical barrier) in 24, and that much higher in 11. Only 10 of the lower ones were converged saddles that lead to the products, and those were at most 0.5 eV lower.", "As a test of the program alone, VASP made r²SCAN+rVV10 single points on the same structures for 1099 steps of smaller fragments without spin. Its barriers differed from our DFT code's by a mean 0.004 eV (0.6% of their mean size), and by at most 0.03."], "outcome": "The top is a saddle that was converged on DFT's forces, with a negative curvature along its mode. DFT relaxations from its two sides gave the structures before and after it. Those could stop at 0.05 eV/Å, so either may be a shelf and no true minimum.", "top_above_the_reactants_eV": {"rev-vdW-DF2": 1.26, "r²SCAN+rVV10": 1.3, "optB88-vdW": 1.27, "RPBE": 1.6, "range": "0.34 eV, 25% of their mean size (0.04 eV without RPBE)"}, "rates": {"about": "By transition-state theory, at kT/h over the highest in free energy of the top and the two sides, with no tunnelling, diffusion or count of equivalent paths. Where two fragments meet, a constant is per site, and is to be multiplied by both coverages. The adsorbate's atoms vibrate harmonically on a rigid slab, with imaginary modes and those under 50 cm⁻¹ raised to that, which understates the entropy of what is loosely bound.", "°C": [200, 300, 400], "forward": {"rev-vdW-DF2_zero_point_change_to_the_top_eV": -0.03, "rev-vdW-DF2_prefactor_over_the_top_at_300_°C_per_s": "4.2e+12", "log10_rate_constant_per_s": {"rev-vdW-DF2": [-0.5, 1.8, 3.4], "r²SCAN+rVV10": [-1.0, 1.4, 3.1], "optB88-vdW": [-0.6, 1.7, 3.4], "RPBE": [-4.2, -1.2, 0.9], "range": [3.7, 3.0, 2.5], "range_without_RPBE": [0.5, 0.4, 0.3]}}}, "in_rev-vdW-DF2": {"apart": {"MoNBr3*": "Mo to 4 Mo; Br to 1 Mo (×3); N to 1 Mo", "N*": "N to 4 Mo"}, "along_the_path": {"before": {"eV_against_the_top_on_the_structures_mesh": -0.34, "parting_Mo1–N5_Å": 2.08, "bonded": "Mo to 3 Mo and 1 N; Br to 1 Mo (×3); N to 3 Mo"}, "top": {"eV_against_the_top_on_the_structures_mesh": 0.0, "parting_Mo1–N5_Å": 2.72, "bonded": "Mo to 3 Mo and 1 N; Br to 1 Mo (×3); N to 5 Mo"}, "after": {"eV_against_the_top_on_the_structures_mesh": -0.53, "parting_Mo1–N5_Å": 3.33, "bonded": "Mo to 2 Mo and 1 N; Br to 1 Mo; Br to 3 Mo; Br to 2 Mo; N to 5 Mo"}}, "at_the_top": {"bonds_to_the_slab_Å": {"Mo1–N(s)": [2.02], "Mo1–Mo(s)": [2.25, 2.88, 3.06], "Br2–Mo(s)": [2.67], "Br3–Mo(s)": [2.63], "Br4–Mo(s)": [2.71], "N5–Mo(s)": [2.1, 2.18, 2.19, 2.19, 2.2]}, "own_bonds_Å": {"Mo1–Br2": 2.66, "Mo1–Br3": 2.65, "Mo1–Br4": 2.84}, "bader_charge_e": -1.94, "bader_charges_e": {"Mo1": 0.96, "Br2": -0.53, "Br3": -0.5, "Br4": -0.53, "N5": -1.33}, "work_function_eV": {"clean": 4.15, "with_it": 4.63}, "d_band_centre_of_the_bonded_atoms_when_clean_eV": -0.34, "largest_move_of_a_slab_atom_Å": 0.33, "wavenumbers_cm-1": "31i 40 48 67 89 102 123 132 150 184 198 228 290 396 467", "structure_Å": "Mo1 0.00 0.00 1.49; Br2 -2.35 -0.65 2.56; Br3 0.31 2.48 2.37; Br4 2.74 -0.17 2.21; N5 -0.85 -2.16 0.07; Mo(s) 0.91 -0.91 -0.35; N(s) -0.98 0.89 -0.03; Mo(s) 0.76 2.20 -0.21; Mo(s) -2.50 -0.73 -0.11; Mo(s) 3.74 -0.77 -0.24; Mo(s) -0.73 -2.35 -2.11; Mo(s) -2.22 -3.72 -0.22; Mo(s) 0.60 -3.74 -0.31"}}, "notes": ["MoBr3* has no energy, as it relaxed to MoBr2* + Br*.", "Past the top further bonds part, to give MoBr2* + Br* + N*, so the path doesn't end at the equation's products, and any backward rate follows only from detailed balance."], "run_times": ["a search for a fragment's poses with the learned potential PET-MAD (113 atoms): 816 s on 16 vCPUs (AMD EPYC).", "a search for a step's saddles with the learned potential PET-MAD, 2 runs (113 atoms): 526 to 825 s each on 16 vCPUs (AMD EPYC, Intel Xeon).", "rev-vdW-DF2 search for a saddle and its ends in our DFT code, with the learned potential PET-MAD choosing the steps, 4 runs (113 atoms): 1,302 to 13,498 s each on 16 vCPUs (Intel Xeon).", "rev-vdW-DF2 relaxation of a slab in our DFT code (108 atoms): 56 s on 16 vCPUs (AMD EPYC).", "rev-vdW-DF2 single point on a slab in our DFT code, with a search for lower electronic states, 3 runs (108 to 113 atoms): 35 to 473 s each on 16 vCPUs (AMD EPYC, Intel Xeon).", "r²SCAN+rVV10 single point on a slab in our DFT code, with a search for lower electronic states, 2 runs (108 to 113 atoms): 332 to 378 s each on 16 vCPUs (Intel Xeon).", "optB88-vdW single point on a slab in our DFT code, with a search for lower electronic states, 2 runs (108 to 113 atoms): 57 to 247 s each on 16 vCPUs (AMD EPYC, Intel Xeon).", "RPBE single point on a slab in our DFT code, with a search for lower electronic states, 2 runs (108 to 113 atoms): 83 to 180 s each on 16 vCPUs (AMD EPYC, Intel Xeon).", "searches for saddles and their ends with a learned potential, and not DFT (113 atoms): 50 s on one shared H100.", "rev-vdW-DF2 force constants of an adsorbate by finite differences in our DFT code (113 atoms): 461 s on 16 vCPUs (AMD EPYC)."]}